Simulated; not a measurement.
{"formula": "BaLaMnTe4", "space_group": "P2_1/m", "property": "relaxed structure and formation energy", "method": {"name": "r²SCAN+rVV10", "program": "dft", "known_error": "On compounds with a large volume per atom in our tests, it missed measured formation enthalpies by 0.06 eV per atom and volumes by 1.7% on average. Its competing phases and elements may have used one too. Put on one zero, their energies agreed within 0.13 meV per atom in nine of ten, but about one magnetic run in fifty ended in another state."}, "notes": ["A learned potential took the relaxation's first steps, and DFT finished it. No distortion of lower symmetry was looked for, except any that an order of spins or orbitals brings, so the crystal may be unstable against one.", "The hull is built from a list of measured and predicted phases of these elements, in the same method. Most of those were relaxed by a learned potential and then loosely by DFT, which in a few left the potential's cell as it was.", "In our tests the cohesive energies of 22 transition metals missed by 0.4 eV per atom on average, and a compound carries its elements' errors in proportion.", "A label such as Te1 counts that element's sites, in the structure's order.", "Our list of phases has no other structure of this formula, so none was compared.", "Without a U, the gap in r²SCAN+rVV10 of a compound with moments on an open d shell can be several times too narrow.", "r²SCAN+rVV10 can choose the wrong magnetic order, or give one to a crystal that really has none."], "caution": "Some of these results are doubtful; see the notes after them.", "structure": {"cell": {"a": 7.85, "b": 6.594, "c": 9.622, "beta": 107.51}, "sites": [["Ba", "2e", 0.2447, 0.25, 0.4378], ["La", "2e", 0.2385, 0.25, 0.9376], ["Mn", "2e", 0.7565, 0.25, 0.8172], ["Te", "2e", 0.9265, 0.25, 0.0993], ["Te", "2e", 0.9298, 0.25, 0.6217], ["Te", "4f", 0.4819, 0.5091, 0.7669]], "relaxed_in": "r²SCAN+rVV10", "before_relaxation": {"source": "a calculated one from the Alexandria database", "space_group": "P2_1/m", "cell": {"a": 7.936, "b": 6.579, "c": 9.756, "beta": 107.23}, "sites": [["Ba", "2e", 0.2421, 0.25, 0.4371], ["La", "2e", 0.2371, 0.25, 0.9395], ["Mn", "2e", 0.7593, 0.25, 0.8195], ["Te", "2e", 0.9251, 0.25, 0.0979], ["Te", "2e", 0.9341, 0.25, 0.6276], ["Te", "4f", 0.4848, 0.5083, 0.7694]]}}, "values": {"formation_energy_eV_per_atom": -1.438, "energy_above_hull_meV_per_atom": 39, "cohesive_energy_eV_per_atom": 4.29, "band_gap_eV": 0.47, "gap_is_direct": true, "least_direct_gap_eV": 0.47, "density_g_per_cm3": 5.88, "volume_Å3_per_atom": 33.93, "magnetic_order": "antiferromagnetic", "kind_of_order_is_decided_in_this_method": true, "net_moment_μB_per_formula_unit": 0.0, "dimensions_of_bonding": 3, "is_polar": false, "nearest_neighbours_Å": {"Mn–Te": 2.63, "La–Te": 3.27, "Ba–Te": 3.45}, "neighbours": {"Ba": "8 Te at 3.45 to 3.68 Å", "La": "8 Te at 3.27 to 3.52 Å and 1 Mn at 3.61 Å", "Mn": "4 Te (1 at 2.63, 1 at 2.64 and 2 at 2.68 Å) and 1 La at 3.61 Å [MnTe₄, with angles of 79, 108, 116 and 122°]", "Te1": "1 Mn at 2.64 Å, 3 La (1 at 3.27 and 2 at 3.52 Å) and 1 Ba at 3.46 Å", "Te2": "1 Mn at 2.63 Å, 1 La at 3.27 Å and 3 Ba (1 at 3.45 and 2 at 3.55 Å)", "Te3": "1 Mn at 2.68 Å, 1 Te at 3.18 Å, 2 La at 3.34 and 3.42 Å and 2 Ba at 3.59 and 3.68 Å"}, "lowest_mixture_of_other_formulas": [{"formula": "LaTe2", "space_group": "P4bm", "share_of_atoms": 0.429, "formation_energy_eV_per_atom": -1.642, "structure_is_from": "the Materials Project"}, {"formula": "Ba2MnTe3", "space_group": "Pnma", "share_of_atoms": 0.429, "formation_energy_eV_per_atom": -1.617, "structure_is_from": "the Materials Project"}, {"formula": "MnTe", "space_group": "P4/nmm", "share_of_atoms": 0.143, "formation_energy_eV_per_atom": -0.568, "structure_is_from": "our own calculations"}], "energy_above_that_mixture_meV_per_atom": 39}, "notes_on_the_results": {"notes": ["Through its 8 Te, Ba shares faces with 2 La, edges with 4 Ba, 2 La and 3 Mn, and corners with 2 Ba, 4 La and 2 Mn. Through its 8 Te, La shares faces with 2 Ba, edges with 2 Ba, 4 La and 4 Mn, and corners with 4 Ba and 2 La. Through its 4 Te, Mn shares edges with 3 Ba and 4 La, and corners with 2 Ba.", "The formation energy is relative to bcc Ba, double hcp La, antiferromagnetic δ-Mn (lower in r²SCAN+rVV10 than its usual form) and trigonal Te.", "The MnTe in the mixture lies 12 meV per atom below its usual form, which is in space group P6_3/mmc (COD 1537607).", "In its magnetic order, a distortion shifts atoms by up to 0.02 Å, which is averaged out in the structure that is given.", "Its gap is called direct or indirect in the zone of the magnetic cell, which is twice as large as the crystal's primitive cell and folds its bands. The calculation leaves out spin–orbit coupling, which may narrow or close its gap. In our tests on 257 tellurides, it took 0.2 eV off the gap in the median, and up to 0.6.", "Its bands and formation energy have no values with spin–orbit coupling, since the further runs for that didn't find the crystal's gap again, even without the coupling. In r²SCAN+rVV10 their gaps are 0.50 eV with it and 0.53 eV without it, on their own k-mesh."]}, "run_times": {"relaxation_and_ground_state": ["The learned potential PET-OMat, first guess at the structure, which DFT may not use (14 atoms): 8 s on 4 vCPUs (AMD EPYC).", "r²SCAN+rVV10 single point (14 atoms, 24 k-points, spin-polarised): 27 s on 4 vCPUs (AMD EPYC).", "r²SCAN+rVV10 single point, 14 runs (spin-polarised): from 17 s (14 atoms, 96 k-points, light settings) to 71 s (14 atoms, 200 k-points) on 16 vCPUs (AMD EPYC), summing to 7.0 min.", "r²SCAN+rVV10 relaxation, 3 runs (spin-polarised): from 39 s (28 atoms, 24 k-points, 4 steps) to 61 s (28 atoms, 45 k-points, 4 steps) on 16 vCPUs (AMD EPYC), summing to 2.4 min.", "r²SCAN+rVV10 single point with band energies, 6 runs (28 atoms, spin-polarised): from 32 s (8 k-points, bands at 12 k-points) to 2.5 min (45 k-points, bands at 69 k-points) on 16 vCPUs (AMD EPYC), summing to 9.2 min.", "r²SCAN+rVV10+SOC single point with band energies (28 atoms, 8 k-points, bands at 12 k-points): 14 min on 16 vCPUs (AMD EPYC).", "Together these used 8.6 vCPU-hours."]}}